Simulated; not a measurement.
{"material": "ZrC on diamond(111)", "family": "contacts to diamond", "design": {"semiconductor": "diamond", "face": "(111)", "contact": "ZrC", "termination": null}, "name": "ZrC on diamond(111)", "semiconductor": "diamond", "semiconductor_face": "(111)", "contact": "ZrC", "contact_structure": "rock salt", "contact_space_group": "Fm-3m", "spin": "none, so any magnetic order is left out", "terminating_element": null, "segregated_element": null, "method": "Periodic cells of alternating semiconductor and contact, each with two interfaces and its own orientation of the contact, which takes the strain. The learned potential PET-MAD chose each cell's endings and arrangement. Our DFT code then relaxed all but the semiconductor's middle in r²SCAN (PAW, 480 eV). A barrier joins r²SCAN's Fermi level to the bulk's HSE06 band edges through the electrostatic potential in that middle, with spin–orbit coupling in the valence edge. It and the interface energy are means of the cell's two interfaces. The interface energy is against the bulk semiconductor and the strained contact, whose strain energy is the learned potential's, at the chemical potentials given, which are in the middle of any range that is left free, and against the pure element for any added atoms. That with no reservoir has each cell at the potentials that favour it least, of those that the two crystals allow. A relaxation has settled once its forces are under 0.12 eV/Å and the next step promises under 0.03 eV, or once they are under 0.35 eV/Å and two steps have gained under 0.03 eV.", "check_against_measurements": {"summary": "This method failed its comparison with measurements on such contacts. Against published hole barriers of 38 contacts on bare or terminated diamond, it was 0.62 eV off (root mean square), and 0.31 eV too high on average. The difference between two contacts or terminations was 0.66 eV off, which ties with the 0.67 eV of predicting none. Compounds and interface energies are unchecked. That comparison came before terminated faces were made to keep their order, and a rerun of most of those cases was no better. The calculated gap is 5.30 eV, against a measured 5.47 (as quoted by Baumann and Nemanich, Journal of Applied Physics 83, 2072, 1998). So these values are this method's, and aren't known to be a real contact's.", "properties": {}}, "notes": ["every interface is clean and at 0 K; the search lets the outer 3 to 4 Å of each crystal mix, which for a reactive metal can take up most or all of the contact, as that may be only 11 Å thick", "the search is short and can miss the lowest arrangement, and the barriers have no image lowering or band bending", "the k-mesh is shifted to leave out the zone's centre, so states at a band's very edge aren't sampled; a negative barrier means that the Fermi level lies in the band, and its size is rough", "VASP supplied the band edges' small steps from the k-mesh to the true extrema, and the spin–orbit shift"], "electron_barrier_eV": 4.13, "hole_barrier_eV": 1.16, "hse06_band_gap_eV": 5.3, "interface_energy_J_per_m2": 3.36, "interface_energy_with_no_reservoir_J_per_m2": 3.36, "values_are": "means over the cells", "cells_without_a_result": 0, "barrier_standard_error_eV": 0.1, "barrier_standard_error_is": "from the 0.14 eV by which such a contact's cells usually scatter", "chemical_potentials_against_the_elements_eV": {"C": 0.0, "Zr": -2.13}, "cells": [{"contact_face": "(111)", "contact_strains_percent": [-0.0, -0.0], "area_angstrom2": 38.4, "formula": "C160Zr24", "electron_barrier_eV": 4.14, "hole_barrier_eV": 1.16, "interface_energy_J_per_m2": 3.33, "rough_electron_barriers_at_the_semiconductors_upper_and_lower_faces_from_the_field_in_its_middle_eV": [4.19, 4.08], "k_mesh": [6, 6, 1], "largest_force_eV_per_angstrom": 0.184, "relaxation_settled": true, "thickest_mixed_layer_angstrom": 0.0, "contact_atoms": 44, "contact_atoms_over_3.6_angstrom_from_the_semiconductors": 28, "structure_from_the_learned_potential": {"lattice_angstrom": [[-1.259, 6.541, 0.0], [-5.035, -4.361, 0.0], [-1.888, -4.006, 36.583]], "species": ["Zr", "Zr", "Zr", "Zr", "C", "C", "C", "C", "Zr", "Zr", "Zr", "Zr", "C", "C", "C", "C", "C", "C", "C", "C", "C", "C", "C", "C", "C", "C", "C", "C", "C", "C", "C", "C", "C", "C", "C", "C", "C", "C", "C", "C", "C", "C", "C", "C", "C", "C", "C", "C", "C", "C", "C", "C", "C", "C", "C", "C", "C", "C", "C", "C", "C", "C", "C", "C", "C", "C", "C", "C", "C", "C", "C", "C", "C", "C", "C", "C", "C", "C", "C", "C", "C", "C", "C", "C", "C", "C", "C", "C", "C", "C", "C", "C", "C", "C", "C", "C", "C", "C", "C", "C", "C", "C", "C", "C", "C", "C", "C", "C", "C", "C", "C", "C", "C", "C", "C", "C", "C", "C", "C", "C", "C", "C", "C", "C", "C", "C", "C", "C", "C", "C", "C", "C", "C", "C", "C", "C", "C", "C", "C", "C", "C", "C", "C", "C", "C", "C", "C", "C", "C", "C", "C", "C", "Zr", "Zr", "Zr", "Zr", "C", "C", "C", "C", "Zr", "Zr", "Zr", "Zr", "C", "C", "C", "C", "Zr", "Zr", "Zr", "Zr", "C", "C", "C", "C", "Zr", "Zr", "Zr", "Zr", "C", "C", "C", "C"], "cartesian_positions_angstrom": [[-5.675, -0.365, -15.267], [-5.018, -3.625, -15.267], [-3.134, 1.798, -15.266], [-2.511, -1.457, -15.242], [-1.252, 2.172, -13.873], [-1.878, 5.389, -13.766], [-3.724, 0.024, -13.767], [-4.449, 3.289, -13.765], [-2.566, 3.509, -12.573], [-1.748, 0.372, -12.573], [-4.477, -1.712, -12.573], [-5.029, 1.449, -12.562], [-1.256, 2.18, -10.576], [-3.77, 2.186, -10.562], [-1.268, 6.543, -10.563], [-5.036, -0.011, -10.561], [-2.516, 4.385, -10.487], [-2.539, -0.013, -10.487], [-3.752, -2.191, -10.487], [-1.264, 0.724, -10.072], [-2.515, 2.911, -10.074], [-5.026, -1.461, -10.072], [-5.036, 2.908, -10.056], [-1.259, 5.088, -10.055], [-3.778, 0.726, -10.054], [-2.514, -1.455, -10.01], [-1.252, 0.728, -8.476], [-5.034, -1.453, -8.475], [-1.246, 5.096, -8.472], [-5.03, 2.896, -8.471], [-2.516, 2.907, -8.475], [-3.783, 0.731, -8.47], [-2.513, -1.453, -8.453], [-5.03, -2.908, -7.975], [-1.255, 3.639, -7.975], [-2.514, 1.45, -7.976], [-1.252, -0.724, -7.959], [-3.775, 3.631, -7.96], [-3.776, -0.726, -7.962], [-5.032, 1.452, -7.952], [-5.042, -2.908, -6.424], [-1.265, 3.634, -6.422], [-3.781, -0.728, -6.418], [-2.523, 1.454, -6.426], [-3.781, 3.631, -6.418], [-1.263, -0.724, -6.415], [-5.041, 1.453, -6.413], [-1.265, 2.179, -5.908], [-2.524, 4.36, -5.906], [-5.039, -0.002, -5.905], [-3.783, -2.183, -5.906], [-2.523, 0.004, -5.907], [-6.299, 2.181, -5.904], [-3.78, 2.178, -5.904], [-1.26, 2.182, -4.367], [-2.518, 4.36, -4.365], [-2.518, 0.0, -4.366], [-5.039, -0.0, -4.365], [-5.037, -4.36, -4.366], [-3.778, -2.184, -4.364], [-3.777, 2.177, -4.365], [-5.038, -1.453, -3.856], [-1.26, 5.088, -3.85], [-3.78, 0.724, -3.851], [-5.035, 2.903, -3.848], [-1.259, 0.73, -3.852], [-2.519, 2.905, -3.852], [-2.52, -1.454, -3.852], [-5.036, -1.454, -2.313], [-1.259, 5.088, -2.313], [-3.777, 0.727, -2.313], [-5.036, 2.907, -2.313], [-1.259, 0.727, -2.313], [-2.518, 2.907, -2.313], [-2.518, -1.454, -2.313], [-3.777, -0.727, -1.799], [-5.036, 1.454, -1.799], [-2.518, 1.454, -1.799], [-3.777, 3.634, -1.799], [-5.036, -2.907, -1.799], [-1.259, 3.634, -1.799], [-1.259, -0.727, -1.799], [-3.777, -0.727, -0.257], [-5.036, 1.454, -0.257], [-2.518, 1.454, -0.257], [-3.777, 3.634, -0.257], [-5.036, -2.907, -0.257], [-1.259, 3.634, -0.257], [-1.259, -0.727, -0.257], [-2.518, 0.0, 0.257], [-3.777, 2.18, 0.257], [-1.259, 2.18, 0.257], [-2.518, 4.361, 0.257], [-3.777, -2.18, 0.257], [-5.036, 0.0, 0.257], [-1.259, 6.541, 0.257], [-2.518, 0.0, 1.799], [-3.777, 2.18, 1.799], [-1.259, 2.18, 1.799], [-2.518, 4.361, 1.799], [-3.777, -2.18, 1.799], [-5.036, 0.0, 1.799], [-1.259, 6.541, 1.799], [-1.259, 0.727, 2.313], [-2.518, 2.907, 2.313], [-5.036, -1.454, 2.313], [-1.259, 5.088, 2.313], [-2.518, -1.454, 2.313], [-3.777, 0.727, 2.313], [-5.036, 2.907, 2.313], [-1.257, 0.732, 3.852], [-2.516, 2.908, 3.852], [-5.032, -1.451, 3.851], [-1.258, 5.088, 3.852], [-2.516, -1.452, 3.854], [-3.78, 0.731, 3.853], [-5.034, 2.906, 3.851], [-2.519, 1.456, 4.366], [-1.255, -0.722, 4.364], [-3.774, -0.724, 4.366], [-5.036, 1.456, 4.369], [-1.257, 3.634, 4.361], [-3.776, 3.635, 4.363], [-5.034, -2.907, 4.366], [-1.253, -0.734, 5.906], [-3.778, -0.728, 5.911], [-1.258, 3.626, 5.899], [-2.512, 1.45, 5.91], [-5.034, 1.446, 5.917], [-3.766, 3.628, 5.913], [-5.03, -2.908, 5.916], [-2.512, -0.006, 6.398], [-5.046, -0.01, 6.412], [-2.504, 4.352, 6.413], [-1.254, 2.184, 6.413], [-3.775, 2.176, 6.416], [-6.291, 2.179, 6.417], [-3.768, -2.186, 6.418], [-2.518, -0.0, 7.948], [-5.036, 0.006, 7.992], [-2.524, 4.362, 7.995], [-1.259, 2.179, 7.995], [-3.778, 2.173, 8.014], [-0.007, -0.0, 8.014], [-3.776, -2.174, 8.016], [-3.772, 0.7, 8.429], [-2.502, -1.439, 8.428], [-1.283, 0.736, 8.43], [-5.03, -1.45, 8.501], [-2.524, 2.9, 8.504], [-1.265, 5.092, 8.505], [-5.038, 2.908, 8.511], [-1.256, 3.626, 10.506], [-3.275, -1.834, 10.516], [-3.72, 1.567, 10.518], [-0.552, 0.252, 10.517], [-4.406, -0.318, 11.708], [-2.561, 5.049, 11.708], [-1.836, 1.784, 11.709], [-5.033, 2.897, 11.817], [-2.511, -0.007, 13.187], [-3.147, 3.278, 13.21], [-5.04, -2.201, 13.21], [-5.643, 1.08, 13.211], [-3.771, 1.439, 14.514], [-1.253, 3.624, 14.52], [-3.138, -1.826, 14.515], [-0.627, 0.355, 14.515], [-2.511, 5.08, 15.904], [-5.029, 2.898, 15.91], [-1.883, 1.807, 15.904], [-4.398, -0.373, 15.904], [-2.511, -0.013, 17.264], [-5.028, -2.193, 17.263], [-3.142, 3.258, 17.263], [-5.658, 1.078, 17.262], [-1.25, 3.625, 18.62], [-3.771, 1.444, 18.62], [-0.623, 0.351, 18.621], [-3.14, -1.827, 18.614], [-2.508, 5.071, 20.011], [-5.032, 2.892, 20.012], [-1.882, 1.803, 20.006], [-4.399, -0.374, 20.011]]}, "structure_relaxed_in_r2scan": {"lattice_angstrom": [[-1.259, 6.541, 0.0], [-5.035, -4.361, 0.0], [-1.858, -4.03, 36.451]], "species": ["Zr", "Zr", "Zr", "Zr", "C", "C", "C", "C", "Zr", "Zr", "Zr", "Zr", "C", "C", "C", "C", "C", "C", "C", "C", "C", "C", "C", "C", "C", "C", "C", "C", "C", "C", "C", "C", "C", "C", "C", "C", "C", "C", "C", "C", "C", "C", "C", "C", "C", "C", "C", "C", "C", "C", "C", "C", "C", "C", "C", "C", "C", "C", "C", "C", "C", "C", "C", "C", "C", "C", "C", "C", "C", "C", "C", "C", "C", "C", "C", "C", "C", "C", "C", "C", "C", "C", "C", "C", "C", "C", "C", "C", "C", "C", "C", "C", "C", "C", "C", "C", "C", "C", "C", "C", "C", "C", "C", "C", "C", "C", "C", "C", "C", "C", "C", "C", "C", "C", "C", "C", "C", "C", "C", "C", "C", "C", "C", "C", "C", "C", "C", "C", "C", "C", "C", "C", "C", "C", "C", "C", "C", "C", "C", "C", "C", "C", "C", "C", "C", "C", "C", "C", "C", "C", "C", "C", "Zr", "Zr", "Zr", "Zr", "C", "C", "C", "C", "Zr", "Zr", "Zr", "Zr", "C", "C", "C", "C", "Zr", "Zr", "Zr", "Zr", "C", "C", "C", "C", "Zr", "Zr", "Zr", "Zr", "C", "C", "C", "C"], "cartesian_positions_angstrom": [[-5.697, -0.354, -15.235], [-5.042, -3.625, -15.232], [-3.166, 1.803, -15.233], [-2.535, -1.456, -15.204], [-1.271, 2.188, -13.834], [-1.913, 5.424, -13.738], [-3.759, 0.023, -13.723], [-4.445, 3.299, -13.74], [-2.584, 3.507, -12.545], [-1.76, 0.393, -12.546], [-4.516, -1.698, -12.533], [-5.056, 1.459, -12.499], [-1.264, 2.186, -10.562], [-3.77, 2.19, -10.549], [-1.279, 6.551, -10.547], [-5.041, -0.007, -10.543], [-2.524, 4.399, -10.487], [-2.546, -0.014, -10.483], [-3.754, -2.192, -10.48], [-1.273, 0.731, -10.051], [-2.52, 2.921, -10.056], [-5.037, -1.454, -10.054], [-5.041, 2.911, -10.054], [-1.267, 5.092, -10.049], [-3.78, 0.728, -10.055], [-2.524, -1.45, -10.015], [-1.266, 0.73, -8.468], [-5.043, -1.449, -8.469], [-1.256, 5.096, -8.47], [-5.041, 2.904, -8.47], [-2.523, 2.911, -8.474], [-3.791, 0.734, -8.471], [-2.525, -1.451, -8.456], [-5.041, -2.905, -7.976], [-1.265, 3.641, -7.975], [-2.528, 1.457, -7.976], [-1.264, -0.726, -7.968], [-3.783, 3.636, -7.967], [-3.784, -0.721, -7.968], [-5.041, 1.458, -7.963], [-5.039, -2.904, -6.422], [-1.262, 3.636, -6.422], [-3.782, -0.724, -6.418], [-2.52, 1.457, -6.422], [-3.779, 3.636, -6.418], [-1.26, -0.722, -6.42], [-5.039, 1.455, -6.416], [-1.262, 2.183, -5.91], [-2.52, 4.364, -5.91], [-5.04, 0.002, -5.906], [-3.781, -2.178, -5.908], [-2.521, 0.004, -5.91], [-6.297, 2.184, -5.908], [-3.78, 2.183, -5.908], [-1.255, 2.182, -4.365], [-2.514, 4.362, -4.365], [-2.516, 0.003, -4.365], [-5.033, 0.001, -4.362], [-5.033, -4.358, -4.364], [-3.773, -2.18, -4.362], [-3.772, 2.182, -4.364], [-5.033, -1.453, -3.856], [-1.255, 5.09, -3.855], [-3.775, 0.729, -3.854], [-5.032, 2.908, -3.854], [-1.256, 0.729, -3.855], [-2.513, 2.908, -3.855], [-2.514, -1.451, -3.856], [-5.036, -1.454, -2.313], [-1.259, 5.088, -2.313], [-3.777, 0.727, -2.313], [-5.036, 2.907, -2.313], [-1.259, 0.727, -2.313], [-2.518, 2.907, -2.313], [-2.518, -1.454, -2.313], [-3.777, -0.727, -1.799], [-5.036, 1.454, -1.799], [-2.518, 1.454, -1.799], [-3.777, 3.634, -1.799], [-5.036, -2.907, -1.799], [-1.259, 3.634, -1.799], [-1.259, -0.727, -1.799], [-3.777, -0.727, -0.257], [-5.036, 1.454, -0.257], [-2.518, 1.454, -0.257], [-3.777, 3.634, -0.257], [-5.036, -2.907, -0.257], [-1.259, 3.634, -0.257], [-1.259, -0.727, -0.257], [-2.518, 0.0, 0.257], [-3.777, 2.18, 0.257], [-1.259, 2.18, 0.257], [-2.518, 4.361, 0.257], [-3.777, -2.18, 0.257], [-5.036, 0.0, 0.257], [-1.259, 6.541, 0.257], [-2.518, 0.0, 1.799], [-3.777, 2.18, 1.799], [-1.259, 2.18, 1.799], [-2.518, 4.361, 1.799], [-3.777, -2.18, 1.799], [-5.036, 0.0, 1.799], [-1.259, 6.541, 1.799], [-1.259, 0.727, 2.313], [-2.518, 2.907, 2.313], [-5.036, -1.454, 2.313], [-1.259, 5.088, 2.313], [-2.518, -1.454, 2.313], [-3.777, 0.727, 2.313], [-5.036, 2.907, 2.313], [-1.261, 0.726, 3.858], [-2.518, 2.908, 3.855], [-5.034, -1.454, 3.855], [-1.255, 5.087, 3.855], [-2.516, -1.452, 3.858], [-3.775, 0.726, 3.858], [-5.035, 2.906, 3.859], [-2.518, 1.458, 4.367], [-1.254, -0.729, 4.365], [-3.778, -0.728, 4.366], [-5.033, 1.452, 4.369], [-1.258, 3.634, 4.361], [-3.776, 3.636, 4.366], [-5.037, -2.907, 4.366], [-1.255, -0.731, 5.914], [-3.775, -0.731, 5.915], [-1.256, 3.63, 5.908], [-2.512, 1.45, 5.916], [-5.031, 1.449, 5.922], [-3.772, 3.63, 5.92], [-5.033, -2.91, 5.919], [-2.514, -0.004, 6.402], [-5.039, -0.008, 6.413], [-2.509, 4.354, 6.414], [-1.255, 2.185, 6.414], [-3.772, 2.179, 6.418], [-6.29, 2.177, 6.416], [-3.774, -2.187, 6.415], [-2.514, -0.004, 7.96], [-5.029, -0.005, 7.993], [-2.512, 4.357, 7.999], [-1.251, 2.176, 7.997], [-3.774, 2.167, 8.001], [0.003, 0.002, 8.0], [-3.76, -2.187, 7.997], [-3.772, 0.689, 8.431], [-2.488, -1.44, 8.427], [-1.283, 0.738, 8.424], [-5.013, -1.465, 8.491], [-2.522, 2.895, 8.493], [-1.254, 5.096, 8.488], [-5.028, 2.9, 8.508], [-1.234, 3.625, 10.444], [-3.27, -1.85, 10.491], [-3.706, 1.576, 10.49], [-0.516, 0.241, 10.476], [-4.377, -0.34, 11.682], [-2.531, 5.061, 11.667], [-1.845, 1.786, 11.684], [-5.019, 2.895, 11.777], [-2.496, -0.002, 13.148], [-3.124, 3.281, 13.177], [-5.024, -2.193, 13.175], [-5.629, 1.078, 13.179], [-3.76, 1.433, 14.463], [-1.242, 3.616, 14.464], [-3.13, -1.835, 14.457], [-0.61, 0.345, 14.458], [-2.499, 5.078, 15.853], [-5.017, 2.896, 15.854], [-1.871, 1.803, 15.854], [-4.382, -0.375, 15.852], [-2.499, -0.019, 17.2], [-5.02, -2.199, 17.198], [-3.128, 3.253, 17.196], [-5.649, 1.073, 17.194], [-1.241, 3.612, 18.54], [-3.765, 1.428, 18.542], [-0.614, 0.337, 18.542], [-3.131, -1.842, 18.54], [-2.502, 5.07, 19.936], [-5.018, 2.888, 19.937], [-1.87, 1.799, 19.93], [-4.388, -0.38, 19.932]]}}, {"contact_face": "(111)", "contact_strains_percent": [-0.0, -0.0], "area_angstrom2": 38.4, "formula": "C160Zr24", "electron_barrier_eV": 4.13, "hole_barrier_eV": 1.17, "interface_energy_J_per_m2": 3.39, "rough_electron_barriers_at_the_semiconductors_upper_and_lower_faces_from_the_field_in_its_middle_eV": [4.2, 4.06], "k_mesh": [6, 6, 1], "largest_force_eV_per_angstrom": 0.318, "relaxation_settled": true, "thickest_mixed_layer_angstrom": 0.0, "contact_atoms": 44, "contact_atoms_over_3.6_angstrom_from_the_semiconductors": 28, "structure_from_the_learned_potential": {"lattice_angstrom": [[-1.259, 6.541, 0.0], [-5.035, -4.361, 0.0], [0.624, -1.085, 36.604]], "species": ["Zr", "Zr", "Zr", "Zr", "C", "C", "C", "C", "Zr", "Zr", "Zr", "Zr", "C", "C", "C", "C", "C", "C", "C", "C", "C", "C", "C", "C", "C", "C", "C", "C", "C", "C", "C", "C", "C", "C", "C", "C", "C", "C", "C", "C", "C", "C", "C", "C", "C", "C", "C", "C", "C", "C", "C", "C", "C", "C", "C", "C", "C", "C", "C", "C", "C", "C", "C", "C", "C", "C", "C", "C", "C", "C", "C", "C", "C", "C", "C", "C", "C", "C", "C", "C", "C", "C", "C", "C", "C", "C", "C", "C", "C", "C", "C", "C", "C", "C", "C", "C", "C", "C", "C", "C", "C", "C", "C", "C", "C", "C", "C", "C", "C", "C", "C", "C", "C", "C", "C", "C", "C", "C", "C", "C", "C", "C", "C", "C", "C", "C", "C", "C", "C", "C", "C", "C", "C", "C", "C", "C", "C", "C", "C", "C", "C", "C", "C", "C", "C", "C", "C", "C", "C", "C", "C", "C", "Zr", "Zr", "Zr", "Zr", "C", "C", "C", "C", "Zr", "Zr", "Zr", "Zr", "C", "C", "C", "C", "Zr", "Zr", "Zr", "Zr", "C", "C", "C", "C", "Zr", "Zr", "Zr", "Zr", "C", "C", "C", "C"], "cartesian_positions_angstrom": [[-0.632, 0.38, -15.274], [-3.783, 1.446, -15.273], [-3.132, -1.816, -15.273], [-1.257, 3.638, -15.252], [-2.516, 0.003, -13.88], [-5.622, 1.058, -13.777], [-3.137, 3.327, -13.776], [-5.084, -2.197, -13.776], [-1.999, 1.815, -12.588], [-4.34, -0.452, -12.588], [-2.47, 5.195, -12.587], [-5.035, 2.91, -12.557], [-3.776, -2.166, -10.565], [-2.512, 0.001, -10.564], [-0.011, -0.015, -10.566], [-3.761, 2.171, -10.562], [-5.051, 0.009, -10.485], [-1.236, 2.186, -10.483], [-2.518, 4.338, -10.487], [-5.034, 2.905, -10.076], [-2.512, -1.457, -10.06], [-1.249, 0.728, -10.059], [-3.779, 0.722, -10.059], [-1.264, 5.08, -10.042], [-2.508, 2.9, -10.04], [-5.03, -1.449, -10.042], [-5.025, 2.908, -8.477], [-2.521, -1.45, -8.47], [-1.259, 0.716, -8.47], [-3.762, 0.725, -8.47], [-1.255, 5.089, -8.466], [-2.514, 2.897, -8.463], [-5.025, -1.454, -8.466], [-5.032, -2.912, -7.977], [-5.027, 1.451, -7.97], [-3.766, 3.634, -7.968], [-1.256, 3.629, -7.966], [-3.774, -0.725, -7.961], [-1.254, -0.734, -7.96], [-2.511, 1.451, -7.959], [-5.03, -2.914, -6.425], [-1.256, 3.635, -6.42], [-3.78, 3.633, -6.416], [-5.034, 1.458, -6.416], [-3.774, -0.723, -6.416], [-2.514, 1.45, -6.414], [-1.26, -0.722, -6.416], [-5.034, 0.001, -5.905], [-3.773, 2.179, -5.902], [-3.778, -2.177, -5.905], [-2.517, 4.364, -5.912], [-5.036, -4.361, -5.902], [-1.252, 2.178, -5.91], [-2.517, -0.002, -5.899], [-2.516, 4.36, -4.371], [0.001, 0.001, -4.363], [-5.038, -0.003, -4.366], [-3.777, -2.182, -4.364], [-3.776, 2.181, -4.361], [-1.259, 2.184, -4.368], [-2.522, 0.0, -4.364], [-5.034, -1.457, -3.852], [-1.259, 5.088, -3.855], [-3.781, 0.725, -3.852], [-5.036, 2.906, -3.851], [-1.26, 0.728, -3.856], [-2.517, 2.91, -3.853], [-2.514, -1.456, -3.856], [-5.036, -1.454, -2.313], [-1.259, 5.088, -2.313], [-3.777, 0.727, -2.313], [-5.036, 2.907, -2.313], [-1.259, 0.727, -2.313], [-2.518, 2.907, -2.313], [-2.518, -1.454, -2.313], [-3.777, -0.727, -1.799], [-5.036, 1.454, -1.799], [-2.518, 1.454, -1.799], [-3.777, 3.634, -1.799], [-5.036, -2.907, -1.799], [-1.259, 3.634, -1.799], [-1.259, -0.727, -1.799], [-3.777, -0.727, -0.257], [-5.036, 1.454, -0.257], [-2.518, 1.454, -0.257], [-3.777, 3.634, -0.257], [-5.036, -2.907, -0.257], [-1.259, 3.634, -0.257], [-1.259, -0.727, -0.257], [-2.518, 0.0, 0.257], [-3.777, 2.18, 0.257], [-1.259, 2.18, 0.257], [-2.518, 4.361, 0.257], [-3.777, -2.18, 0.257], [-5.036, 0.0, 0.257], [-1.259, 6.541, 0.257], [-2.518, 0.0, 1.799], [-3.777, 2.18, 1.799], [-1.259, 2.18, 1.799], [-2.518, 4.361, 1.799], [-3.777, -2.18, 1.799], [-5.036, 0.0, 1.799], [-1.259, 6.541, 1.799], [-1.259, 0.727, 2.313], [-2.518, 2.907, 2.313], [-5.036, -1.454, 2.313], [-1.259, 5.088, 2.313], [-2.518, -1.454, 2.313], [-3.777, 0.727, 2.313], [-5.036, 2.907, 2.313], [-1.257, 0.729, 3.852], [-2.515, 2.91, 3.852], [-5.041, -1.456, 3.856], [-1.259, 5.092, 3.85], [-2.514, -1.452, 3.858], [-3.78, 0.725, 3.857], [-5.029, 2.904, 3.857], [-1.255, -0.724, 4.369], [-2.518, 1.456, 4.364], [-3.78, -0.729, 4.371], [-5.029, -2.913, 4.371], [-3.772, 3.635, 4.373], [-1.259, 3.643, 4.368], [-5.04, 1.45, 4.373], [-1.264, -0.721, 5.907], [-2.513, 1.453, 5.905], [-3.778, 3.641, 5.915], [-5.045, -2.914, 5.916], [-5.028, 1.456, 5.922], [-3.775, -0.729, 5.918], [-1.252, 3.64, 5.917], [-3.79, -2.182, 6.414], [-2.515, 4.372, 6.41], [-3.764, 2.18, 6.413], [-2.519, 0.004, 6.417], [-1.26, 2.183, 6.423], [-0.005, -0.008, 6.423], [-5.027, 0.003, 6.436], [-3.779, -2.185, 7.992], [-3.772, 2.187, 7.988], [-2.525, 4.366, 7.987], [-2.522, 0.001, 8.007], [-5.027, -4.356, 8.013], [-1.263, 2.18, 8.009], [-5.029, 0.001, 8.034], [-5.016, 2.9, 8.438], [-2.516, 2.927, 8.431], [-2.534, -1.46, 8.432], [-1.273, 5.094, 8.507], [-1.259, 0.725, 8.517], [-5.039, -1.471, 8.512], [-3.761, 0.742, 8.514], [-5.035, 0.008, 10.509], [-4.468, -3.173, 10.539], [-1.779, -1.074, 10.54], [-2.562, 2.09, 10.541], [-4.448, 1.856, 11.726], [-3.725, -1.429, 11.726], [-1.897, 3.947, 11.725], [-1.259, 0.731, 11.831], [-3.777, 3.64, 13.206], [-3.143, 0.357, 13.226], [-0.642, 2.551, 13.226], [-1.251, 5.831, 13.226], [-1.891, -1.085, 14.53], [-4.405, -3.268, 14.53], [-2.517, 2.188, 14.53], [-5.036, 0.005, 14.534], [-4.406, 1.825, 15.921], [-1.89, 4.005, 15.921], [-3.777, -1.448, 15.921], [-1.26, 0.734, 15.923], [-3.778, 3.64, 17.278], [-1.26, 5.82, 17.277], [-3.148, 0.37, 17.277], [-0.63, 2.55, 17.276], [-5.039, 0.008, 18.634], [-2.518, 2.188, 18.635], [-4.408, -3.261, 18.635], [-1.89, -1.082, 18.632], [-4.408, 1.824, 20.021], [-1.892, 4.003, 20.024], [-3.78, -1.445, 20.024], [-1.258, 0.734, 20.024]]}, "structure_relaxed_in_r2scan": {"lattice_angstrom": [[-1.259, 6.541, 0.0], [-5.035, -4.361, 0.0], [0.635, -1.072, 36.502]], "species": ["Zr", "Zr", "Zr", "Zr", "C", "C", "C", "C", "Zr", "Zr", "Zr", "Zr", "C", "C", "C", "C", "C", "C", "C", "C", "C", "C", "C", "C", "C", "C", "C", "C", "C", "C", "C", "C", "C", "C", "C", "C", "C", "C", "C", "C", "C", "C", "C", "C", "C", "C", "C", "C", "C", "C", "C", "C", "C", "C", "C", "C", "C", "C", "C", "C", "C", "C", "C", "C", "C", "C", "C", "C", "C", "C", "C", "C", "C", "C", "C", "C", "C", "C", "C", "C", "C", "C", "C", "C", "C", "C", "C", "C", "C", "C", "C", "C", "C", "C", "C", "C", "C", "C", "C", "C", "C", "C", "C", "C", "C", "C", "C", "C", "C", "C", "C", "C", "C", "C", "C", "C", "C", "C", "C", "C", "C", "C", "C", "C", "C", "C", "C", "C", "C", "C", "C", "C", "C", "C", "C", "C", "C", "C", "C", "C", "C", "C", "C", "C", "C", "C", "C", "C", "C", "C", "C", "C", "Zr", "Zr", "Zr", "Zr", "C", "C", "C", "C", "Zr", "Zr", "Zr", "Zr", "C", "C", "C", "C", "Zr", "Zr", "Zr", "Zr", "C", "C", "C", "C", "Zr", "Zr", "Zr", "Zr", "C", "C", "C", "C"], "cartesian_positions_angstrom": [[-0.631, 0.383, -15.251], [-3.784, 1.451, -15.247], [-3.134, -1.814, -15.252], [-1.256, 3.644, -15.224], [-2.521, 0.001, -13.831], [-5.646, 1.067, -13.768], [-3.137, 3.304, -13.757], [-5.07, -2.192, -13.742], [-2.008, 1.803, -12.556], [-4.331, -0.457, -12.548], [-2.472, 5.2, -12.558], [-5.032, 2.906, -12.538], [-3.774, -2.154, -10.559], [-2.522, 0.004, -10.554], [-0.03, 0.001, -10.56], [-3.765, 2.169, -10.556], [-5.065, 0.022, -10.481], [-1.24, 2.199, -10.477], [-2.525, 4.34, -10.482], [-5.042, 2.913, -10.091], [-2.521, -1.452, -10.052], [-1.263, 0.738, -10.054], [-3.787, 0.733, -10.055], [-1.274, 5.09, -10.046], [-2.518, 2.908, -10.042], [-5.037, -1.441, -10.045], [-5.032, 2.906, -8.489], [-2.517, -1.448, -8.473], [-1.254, 0.723, -8.473], [-3.772, 0.73, -8.475], [-1.266, 5.091, -8.472], [-2.522, 2.9, -8.47], [-5.03, -1.446, -8.468], [-5.027, -2.904, -7.984], [-5.039, 1.454, -7.984], [-3.778, 3.634, -7.98], [-1.264, 3.634, -7.972], [-3.775, -0.723, -7.972], [-1.258, -0.726, -7.965], [-2.514, 1.452, -7.974], [-5.039, -2.902, -6.427], [-1.256, 3.633, -6.422], [-3.776, 3.631, -6.424], [-5.036, 1.459, -6.426], [-3.78, -0.727, -6.424], [-2.519, 1.449, -6.426], [-1.26, -0.726, -6.416], [-5.036, 0.005, -5.916], [-3.776, 2.179, -5.916], [-3.776, -2.183, -5.92], [-2.516, 4.359, -5.915], [-5.036, -4.355, -5.916], [-1.265, 2.18, -5.914], [-2.522, -0.002, -5.912], [-2.519, 4.367, -4.368], [-0.005, 0.003, -4.37], [-5.032, 0.002, -4.369], [-3.781, -2.183, -4.373], [-3.782, 2.182, -4.37], [-1.263, 2.185, -4.368], [-2.516, -0.004, -4.369], [-5.037, -1.453, -3.856], [-1.257, 5.09, -3.858], [-3.773, 0.728, -3.855], [-5.041, 2.907, -3.855], [-1.263, 0.731, -3.855], [-2.524, 2.912, -3.858], [-2.524, -1.457, -3.855], [-5.036, -1.454, -2.313], [-1.259, 5.088, -2.313], [-3.777, 0.727, -2.313], [-5.036, 2.907, -2.313], [-1.259, 0.727, -2.313], [-2.518, 2.907, -2.313], [-2.518, -1.454, -2.313], [-3.777, -0.727, -1.799], [-5.036, 1.454, -1.799], [-2.518, 1.454, -1.799], [-3.777, 3.634, -1.799], [-5.036, -2.907, -1.799], [-1.259, 3.634, -1.799], [-1.259, -0.727, -1.799], [-3.777, -0.727, -0.257], [-5.036, 1.454, -0.257], [-2.518, 1.454, -0.257], [-3.777, 3.634, -0.257], [-5.036, -2.907, -0.257], [-1.259, 3.634, -0.257], [-1.259, -0.727, -0.257], [-2.518, 0.0, 0.257], [-3.777, 2.18, 0.257], [-1.259, 2.18, 0.257], [-2.518, 4.361, 0.257], [-3.777, -2.18, 0.257], [-5.036, 0.0, 0.257], [-1.259, 6.541, 0.257], [-2.518, 0.0, 1.799], [-3.777, 2.18, 1.799], [-1.259, 2.18, 1.799], [-2.518, 4.361, 1.799], [-3.777, -2.18, 1.799], [-5.036, 0.0, 1.799], [-1.259, 6.541, 1.799], [-1.259, 0.727, 2.313], [-2.518, 2.907, 2.313], [-5.036, -1.454, 2.313], [-1.259, 5.088, 2.313], [-2.518, -1.454, 2.313], [-3.777, 0.727, 2.313], [-5.036, 2.907, 2.313], [-1.255, 0.725, 3.857], [-2.517, 2.902, 3.859], [-5.037, -1.456, 3.861], [-1.261, 5.085, 3.859], [-2.52, -1.455, 3.859], [-3.776, 0.722, 3.86], [-5.028, 2.904, 3.862], [-1.261, -0.729, 4.365], [-2.516, 1.449, 4.366], [-3.779, -0.73, 4.375], [-5.03, -2.912, 4.367], [-3.771, 3.635, 4.371], [-1.261, 3.633, 4.368], [-5.036, 1.447, 4.366], [-1.257, -0.731, 5.913], [-2.516, 1.449, 5.916], [-3.77, 3.625, 5.923], [-5.035, -2.909, 5.918], [-5.036, 1.449, 5.924], [-3.778, -0.73, 5.934], [-1.252, 3.631, 5.926], [-3.779, -2.189, 6.416], [-2.51, 4.365, 6.414], [-3.772, 2.166, 6.42], [-2.512, -0.0, 6.423], [-1.258, 2.173, 6.42], [-0.005, -0.003, 6.42], [-5.034, -0.0, 6.439], [-3.772, -2.19, 7.996], [-3.762, 2.175, 7.996], [-2.519, 4.36, 7.99], [-2.514, -0.007, 8.006], [-5.026, -4.362, 8.005], [-1.256, 2.181, 7.999], [-5.024, -0.008, 8.043], [-5.004, 2.888, 8.434], [-2.511, 2.927, 8.432], [-2.533, -1.469, 8.429], [-1.269, 5.098, 8.501], [-1.255, 0.727, 8.51], [-5.039, -1.483, 8.512], [-3.746, 0.728, 8.517], [-5.04, 0.007, 10.493], [-4.481, -3.171, 10.503], [-1.771, -1.067, 10.512], [-2.563, 2.078, 10.517], [-4.425, 1.846, 11.727], [-3.743, -1.435, 11.7], [-1.9, 3.972, 11.714], [-1.257, 0.735, 11.789], [-3.781, 3.629, 13.185], [-3.147, 0.349, 13.213], [-0.644, 2.547, 13.214], [-1.252, 5.822, 13.208], [-1.884, -1.076, 14.498], [-4.404, -3.256, 14.494], [-2.515, 2.196, 14.496], [-5.033, 0.013, 14.497], [-4.405, 1.824, 15.891], [-1.892, 4.001, 15.889], [-3.776, -1.451, 15.889], [-1.258, 0.73, 15.892], [-3.778, 3.645, 17.237], [-1.256, 5.826, 17.236], [-3.146, 0.374, 17.233], [-0.625, 2.555, 17.232], [-5.033, 0.015, 18.577], [-2.51, 2.199, 18.58], [-4.403, -3.252, 18.579], [-1.885, -1.071, 18.576], [-4.405, 1.827, 19.97], [-1.886, 4.005, 19.97], [-3.775, -1.445, 19.973], [-1.259, 0.736, 19.969]]}}], "run_times": ["structure search with the learned potential PET-MAD, 2 runs (184 atoms): 1,384 to 1,480 s each on 16 vCPUs (AMD EPYC).", "r²SCAN relaxation in our DFT code, 2 runs (184 atoms): 141 to 235 s each on 16 vCPUs (AMD EPYC).", "r²SCAN single point in our DFT code (184 atoms): 595 s on 16 vCPUs (AMD EPYC).", "r²SCAN single point in our DFT code (184 atoms): 199 s on 16 vCPUs (AMD EPYC)."]}